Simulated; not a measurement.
{"formula": "HfSn", "space_group": "P2_13", "property": "Bader charges", "method": {"name": "r²SCAN, with Bader's analysis of the density", "program": "our DFT code", "known_error": "In our tests on over 100 crystals, our DFT code's and VASP's mean charges of an element differed by 0.01 e in the median, and by about 0.3 e at most, in perchlorates, where our DFT code's match a calculation with all the electrons."}, "notes": ["A Bader charge is not an oxidation state: in a salt it's usually smaller, and in an alloy it also counts how the atoms share the space.", "Our own script averages the atoms' charges, and gives any maximum of the density on a bond between two like atoms of a non-metal or metalloid to those atoms.", "Electrons between the atoms, as in an electride, count as an atom's unless the density has a maximum there.", "The values leave out spin–orbit coupling."], "structure": {"cell": {"a": 5.643}, "sites": [["Hf", "4a", 0.107, 0.107, 0.107], ["Sn", "4a", 0.4066, 0.4066, 0.4066]], "relaxed_in": "r²SCAN", "starting_structure": "a measured one from the Crystallography Open Database"}, "values": {"mean_charges_e": {"Hf": 1.12, "Sn": -1.12}, "mean_basin_volumes_Å3": {"Hf": 17.6, "Sn": 27.3}}, "ground_state": {"method": "r²SCAN", "program": "our DFT code", "energy_above_hull_meV_per_atom": 98, "magnetic_order": "none"}, "run_times": {"this_property": ["Our DFT code, r²SCAN single point with Bader charges (8 atoms, 500 k-points): 26 s on 4 vCPUs (AMD EPYC)."]}}